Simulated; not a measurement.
{"formula": "BaGdAuSe3", "space_group": "Cmcm", "property": "band gap and magnetic moments under pressure", "method": {"name": "r²SCAN+rVV10, from cells of slightly less and more volume with the shape and atoms relaxed, at 0 K", "program": "dft", "known_error": "In our tests of r²SCAN on nine mostly stiff crystals without moments, the gap's dE/d ln V was on average 1.0 eV from the measured one and its dE/dP 7 meV per GPa, though a soft crystal's error per GPa can be many times that, and those tests say nothing of a magnet's slopes."}, "notes": ["The slopes leave out spin–orbit coupling, which can change them.", "The remaining notes are on the crystal's structure and ground state.", "The gap in r²SCAN+rVV10 is typically 20 to 30% too narrow, by our tests.", "r²SCAN+rVV10 can choose the wrong magnetic order, or give one to a crystal that really has none."], "values": {"gap_slope_with_pressure_meV_per_GPa": -22.0, "gap_slope_with_log_volume_eV": 1.15, "least_direct_gap_slope_with_log_volume_eV": -1.03, "log_moment_slope_with_log_volume": 0.01, "hydrostatic_bulk_modulus_GPa": 52.4}, "structure": {"cell": {"a": 4.235, "b": 14.117, "c": 10.712}, "sites": [["Ba", "4c", 0, 0.2484, 0.25], ["Gd", "4a", 0, 0, 0], ["Au", "4c", 0, 0.5356, 0.25], ["Se", "4c", 0, 0.9208, 0.25], ["Se", "8f", 0, 0.3607, 0.5507]], "relaxed_in": "r²SCAN+rVV10", "starting_structure": "a measured one from the Crystallography Open Database"}, "ground_state": {"method": "r²SCAN+rVV10", "program": "dft", "energy_above_hull_meV_per_atom": 3, "band_gap_eV": 1.56, "band_gap_with_spin_orbit_eV": 1.5, "magnetic_order": "antiferromagnetic"}, "notes_on_the_results": {"notes": ["With 2% less and more volume (steps of 0.02 in ln V), and the shape and atoms relaxed, in the same magnetic order, the pressure changes by +1.10 and −1.00 GPa, which is a bulk modulus of 52.4 GPa. Each 1% of volume changes a by 0.27%, b by 0.40% and c by 0.33%.", "The r²SCAN+rVV10 gap changes by −25 meV when squeezed and by +22 meV when stretched, so dE/d ln V is 1.15 eV and dE/dP is −22.0 meV per GPa.", "The least direct gap changes by +19 meV when squeezed and by −22 meV when stretched, so its dE/d ln V is −1.03 eV and its dE/dP is 19.6 meV per GPa.", "The integral of the spin density's size, which is 1.19 μB per atom, changes by −0.02% when squeezed and by +0.02% when stretched, so d ln m/d ln V is 0.01."]}, "run_times": {"this_property": ["r²SCAN+rVV10 relaxation in a fixed cell, 7 runs (24 atoms, 60 k-points, spin-polarised): from 53 s (1 step) to 2.3 min (5 steps) on 16 vCPUs (AMD EPYC), summing to 11 min.", "r²SCAN+rVV10 single point with band energies, 3 runs (24 atoms, 60 k-points, bands at 57 k-points, spin-polarised): 73 to 83 s each on 16 vCPUs (AMD EPYC), summing to 4.0 min.", "Together these used 4.1 vCPU-hours."]}}